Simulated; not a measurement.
{"material": "amorphous SiO₂/largely crystalline HfO₂ with an oxide layer of 75% Tl and 25% Al", "family": "dipole layers between amorphous silica and largely crystalline hafnia", "design": {"dopant": "Al", "codopant": "Tl", "share": 75}, "added_cations_1e14_per_cm2": {"Al": 1.81, "Tl": 5.44}, "method": "Learned potentials made this structure. NEP89 quenched the two films, and PET-MAD relaxed them, and then, with every mass set to 25 u, melted the middle of the stack at 5000 K, held it at 3200 K for 4.5 ps, cooled it to 1400 K in 9 ps and then to 100 K, and relaxed it. r²SCAN at 500 eV (PAW, Γ point, dipole correction) then relaxed it for up to 12 steps, towards 0.12 eV/Å. Atoms tagged 0 stayed where the potentials put them, and those tagged 2 moved as one body. The undoped stacks' and crystalline oxides' values were calculated beforehand in the DFT code, with the same PAW files. A threshold shift is the vacuum step of a blank, which is the same stack with a layer of HfO₂, less this stack's.", "check_against_measurements": "This method missed its check: for six elements, differences between mean shifts were 0.32 V off, where 0.25 was allowed and predicting no change gives 0.44. That supports a large change's direction, and not its size. The other quantities are unchecked. Measured with Al alone, in other stacks: +40 mV for each 10¹⁴/cm² (Suarez-Segovia et al., IEEE Electron Device Letters), and +0.12 V for 0.56 nm of its oxide (Zheng et al., IEEE Transactions on Electron Devices, 2022). No measured shift was compared for Tl.", "limits": "There is no silicon channel, gate metal or fixed charge, and the layer was put at the interface by hand. The potentials have no explicit long-range electrostatics. PET-MAD's energies favour large dipoles more than r²SCAN's do, so it probably exaggerates differences between layers. The slab's free faces can set its gap. The melt's height is fixed by an assumed volume for each oxide, which the added thickness mostly repeats.", "note": "This is one small glass. Its step scatters from glass to glass by 0.6 to 1.2 V, depending on the layer, so only the mean of many is a prediction. A state's shares are as the DFT code divides it among the atoms, and another division would give other shares.", "zero_of_the_shifts": "The blank only adds HfO₂ to HfO₂, which should shift nothing, yet its vacuum step lies 0.26 ± 0.05 V from that of the stack with no layer, for an unknown cause. So the zero of these shifts is unsure by about that much, and those from the blank were mostly more negative than the measured ones.", "threshold_shift_of_all_cells_V": {"mean": -1.077, "standard_error": 0.091, "cells": 123, "mean_from_the_stack_with_no_layer": -0.815}, "r2SCAN": {"vacuum_step_hafnia_less_silica_eV": -0.171, "slab_gap_eV": 3.309, "highest_filled_state_shares": {"O": 0.62, "Si": 0.0, "Hf": 0.05, "Tl": 0.32, "Al": 0.0}, "lowest_empty_state_shares": {"O": 0.37, "Si": 0.02, "Hf": 0.16, "Tl": 0.43, "Al": 0.01}, "threshold_shift_V": -1.059, "largest_force_left_eV_per_angstrom": 0.102, "dopants": {"Al": {"effective_coordination_number": 3.9, "oxygen_bond_angstrom": 1.766, "share_of_its_oxygens_on_Si": 0.5, "share_of_its_oxygens_on_Hf": 0.62}, "Tl": {"effective_coordination_number": 3.59, "oxygen_bond_angstrom": 2.621, "share_of_its_oxygens_on_Si": 0.4, "share_of_its_oxygens_on_Hf": 0.85}}, "Si_O_Si_bridges": 42, "oxygens_on_one_Si": 12, "O_O_bonds": 0}, "structure_from_the_learned_potentials": {"cell_angstrom": [10.5, 10.5, 29.0], "elements": "O Si O O Si Si O O O O O Si O Si O Si O O Si O O O O Si Si O Si O Si O Si O O O Si Si O O Si O O O Si O Si O Si Si Si O O O Si Si O O O Si O O O O O O O Si O O O O O O O O O Hf Hf O O O O O O O O Hf O O O O O O O Hf O O O O O O Hf Hf O O O O Hf O Hf Hf O O O Hf Hf O O O O Hf O O O Hf O Hf O O O Hf Hf Hf O Hf O Hf O Hf Hf Hf Hf O O Hf Tl O Al Tl Al O Tl O O Tl Tl O Tl O", "tags": "10000011001001100010110110111100101010111001000100110000111000100000101021221112222212211222121221111221111112211112122111212222222222111122111111111111111111", "positions_angstrom": [[8.466, 9.309, 9.649], [5.124, 1.172, 6.232], [5.323, 3.706, 8.57], [8.865, 1.651, 5.935], [7.66, 2.62, 6.453], [10.136, 1.412, 6.905], [4.92, 1.058, 12.539], [3.622, 0.572, 10.381], [8.237, 4.099, 6.201], [4.528, 6.225, 8.576], [10.46, 6.554, 17.855], [8.641, 9.618, 8.061], [7.549, 8.554, 5.21], [3.476, 1.288, 11.849], [3.25, 2.916, 11.878], [0.167, 6.698, 8.596], [8.772, 8.165, 7.359], [3.753, 8.69, 9.037], [2.829, 9.986, 9.432], [9.89, 0.076, 7.783], [9.696, 4.17, 10.136], [6.534, 9.907, 11.324], [0.75, 8.021, 7.799], [8.27, 6.69, 12.983], [0.517, 10.268, 16.634], [2.434, 0.303, 8.095], [7.307, 8.678, 10.625], [7.986, 7.798, 11.794], [2.245, 3.726, 10.92], [3.196, 4.425, 9.876], [5.025, 7.752, 8.62], [9.002, 6.321, 5.391], [6.162, 1.84, 10.301], [10.246, 2.674, 7.933], [8.509, 0.98, 13.652], [6.013, 2.256, 8.766], [7.802, 10.225, 14.362], [3.163, 4.462, 7.172], [10.207, 2.752, 9.56], [1.262, 4.829, 11.592], [7.474, 1.592, 12.534], [3.552, 1.296, 5.851], [1.809, 5.321, 6.87], [2.118, 0.752, 12.516], [9.44, 5.14, 6.419], [1.423, 5.681, 8.423], [2.34, 0.419, 6.486], [10.292, 5.363, 11.082], [8.935, 7.883, 5.751], [7.305, 10.165, 7.337], [1.448, 9.664, 10.246], [8.78, 2.245, 14.626], [4.047, 4.688, 8.564], [1.264, 8.144, 6.25], [5.156, 1.198, 7.869], [0.493, 4.634, 6.15], [6.224, 7.876, 9.721], [6.3, 0.96, 11.653], [9.58, 1.465, 10.258], [9.471, 5.82, 7.897], [0.996, 1.225, 6.08], [10.416, 8.448, 5.347], [9.391, 5.654, 12.366], [2.024, 6.709, 6.004], [6.22, 2.295, 5.742], [6.49, 9.203, 6.289], [7.465, 2.416, 8.058], [5.609, 8.139, 7.144], [10.381, 6.739, 10.19], [2.268, 9.375, 5.963], [1.258, 2.56, 10.251], [5.518, 10.246, 5.554], [4.406, 5.002, 23.74], [0.362, 3.374, 18.054], [6.891, 10.251, 21.973], [8.366, 3.251, 23.359], [9.581, 6.596, 19.596], [5.653, 1.59, 20.124], [5.425, 6.435, 17.893], [1.641, 3.248, 21.974], [4.409, 8.5, 23.737], [6.888, 3.252, 21.977], [9.613, 3.26, 21.772], [4.409, 1.501, 23.737], [5.668, 0.066, 17.618], [5.776, 5.002, 22.267], [4.366, 10.253, 21.78], [7.824, 7.108, 18.734], [4.406, 8.47, 16.599], [1.641, 6.748, 21.976], [1.966, 1.496, 23.787], [9.661, 1.503, 23.726], [0.365, 4.879, 20.185], [0.528, 4.998, 22.259], [7.81, 9.85, 18.668], [7.22, 8.502, 23.788], [1.966, 4.996, 23.789], [0.522, 1.787, 20.177], [0.186, 10.464, 18.183], [8.38, 4.772, 19.558], [9.841, 2.86, 16.253], [0.531, 8.497, 22.256], [4.362, 6.753, 21.781], [5.722, 5.09, 20.123], [3.223, 2.335, 18.772], [8.52, 2.35, 17.714], [6.899, 1.286, 18.553], [0.456, 1.245, 15.961], [10.08, 6.237, 16.024], [0.531, 1.497, 22.256], [7.222, 1.5, 23.787], [9.087, 7.402, 14.276], [8.339, 1.439, 20.079], [9.474, 10.202, 19.659], [4.755, 3.34, 19.613], [1.966, 8.499, 23.787], [0.299, 4.493, 15.47], [6.89, 6.751, 21.977], [1.644, 10.248, 21.971], [1.732, 3.394, 19.488], [5.404, 8.322, 19.891], [8.379, 5.098, 16.538], [9.659, 5.003, 23.733], [9.379, 3.067, 19.59], [9.661, 8.5, 23.728], [8.367, 6.749, 23.36], [4.361, 3.256, 21.782], [9.614, 6.752, 21.772], [7.219, 5.001, 23.79], [3.112, 3.247, 23.366], [8.367, 10.249, 23.357], [5.778, 1.5, 22.265], [9.617, 10.252, 21.772], [3.113, 10.247, 23.363], [10.37, 8.437, 20.132], [7.054, 5.276, 18.12], [1.989, 9.604, 16.475], [4.251, 6.65, 19.59], [3.113, 6.747, 23.366], [5.779, 8.501, 22.265], [6.198, 8.539, 17.878], [3.19, 4.783, 19.648], [6.09, 3.321, 18.1], [0.496, 0.53, 11.34], [1.434, 8.534, 13.897], [7.197, 8.208, 16.166], [2.718, 8.017, 16.924], [3.236, 10.214, 19.476], [8.456, 8.877, 15.214], [1.716, 6.949, 15.794], [2.746, 4.739, 15.572], [6.949, 6.006, 13.5], [9.82, 0.359, 12.878], [6.534, 3.935, 14.574], [4.038, 0.649, 15.947], [10.012, 9.183, 15.927], [5.342, 8.073, 14.376], [2.786, 7.467, 18.581]]}, "structure_after_r2SCAN": {"cell_angstrom": [10.5, 10.5, 29.0], "elements": "O Si O O Si Si O O O O O Si O Si O Si O O Si O O O O Si Si O Si O Si O Si O O O Si Si O O Si O O O Si O Si O Si Si Si O O O Si Si O O O Si O O O O O O O Si O O O O O O O O O Hf Hf O O O O O O O O Hf O O O O O O O Hf O O O O O O Hf Hf O O O O Hf O Hf Hf O O O Hf Hf O O O O Hf O O O Hf O Hf O O O Hf Hf Hf O Hf O Hf O Hf Hf Hf Hf O O Hf Tl O Al Tl Al O Tl O O Tl Tl O Tl O", "tags": "10000011001001100010110110111100101010111001000100110000111000100000101021221112222212211222121221111221111112211112122111212222222222111122111111111111111111", "positions_angstrom": [[8.456, 9.308, 9.646], [5.124, 1.172, 6.232], [5.323, 3.706, 8.57], [8.865, 1.651, 5.935], [7.66, 2.62, 6.453], [10.136, 1.412, 6.905], [4.872, 1.018, 12.526], [3.584, 0.562, 10.379], [8.237, 4.099, 6.201], [4.528, 6.225, 8.576], [10.31, 6.294, 17.749], [8.641, 9.618, 8.061], [7.549, 8.554, 5.21], [3.424, 1.266, 11.851], [3.216, 2.894, 11.886], [0.167, 6.698, 8.596], [8.772, 8.165, 7.359], [3.753, 8.69, 9.037], [2.81, 9.972, 9.432], [9.89, 0.076, 7.783], [9.692, 4.153, 10.102], [6.447, 9.859, 11.261], [0.75, 8.021, 7.799], [8.197, 6.6, 12.905], [0.435, 10.101, 16.538], [2.434, 0.303, 8.095], [7.29, 8.657, 10.607], [7.973, 7.77, 11.761], [2.239, 3.711, 10.908], [3.2, 4.419, 9.876], [5.025, 7.752, 8.62], [9.002, 6.321, 5.391], [6.122, 1.823, 10.292], [10.246, 2.674, 7.933], [8.426, 0.824, 13.608], [6.013, 2.256, 8.766], [7.69, 10.072, 14.293], [3.163, 4.462, 7.172], [10.218, 2.73, 9.563], [1.251, 4.818, 11.566], [7.446, 1.491, 12.477], [3.552, 1.296, 5.851], [1.809, 5.321, 6.87], [2.057, 0.724, 12.494], [9.44, 5.14, 6.419], [1.423, 5.681, 8.423], [2.34, 0.419, 6.486], [10.281, 5.34, 11.052], [8.935, 7.883, 5.751], [7.305, 10.165, 7.337], [1.428, 9.618, 10.215], [8.694, 2.083, 14.57], [4.047, 4.688, 8.564], [1.264, 8.144, 6.25], [5.156, 1.198, 7.869], [0.493, 4.634, 6.15], [6.241, 7.836, 9.687], [6.236, 0.907, 11.625], [9.583, 1.444, 10.253], [9.471, 5.82, 7.897], [0.996, 1.225, 6.08], [10.416, 8.448, 5.347], [9.356, 5.596, 12.316], [2.024, 6.709, 6.004], [6.22, 2.295, 5.742], [6.49, 9.203, 6.289], [7.465, 2.416, 8.058], [5.609, 8.139, 7.144], [10.375, 6.734, 10.183], [2.268, 9.375, 5.963], [1.264, 2.553, 10.221], [5.518, 10.246, 5.554], [4.216, 4.731, 23.628], [0.24, 3.134, 17.982], [6.7, 9.979, 21.861], [8.175, 2.98, 23.248], [9.421, 6.335, 19.489], [5.497, 1.328, 20.0], [5.275, 6.163, 17.773], [1.45, 2.976, 21.862], [4.218, 8.228, 23.625], [6.697, 2.981, 21.865], [9.423, 2.988, 21.66], [4.218, 1.23, 23.625], [5.527, -0.205, 17.536], [5.585, 4.731, 22.155], [4.176, 9.982, 21.668], [7.67, 6.839, 18.605], [4.284, 8.212, 16.475], [1.45, 6.476, 21.864], [1.776, 1.224, 23.675], [9.47, 1.232, 23.614], [0.186, 4.613, 20.076], [0.337, 4.727, 22.147], [7.712, 9.59, 18.529], [7.03, 8.231, 23.676], [1.775, 4.724, 23.677], [0.336, 1.502, 20.07], [0.106, 10.229, 18.091], [8.222, 4.515, 19.43], [9.747, 2.678, 16.203], [0.34, 8.226, 22.145], [4.172, 6.482, 21.67], [5.563, 4.82, 20.0], [3.057, 2.08, 18.667], [8.394, 2.104, 17.611], [6.768, 1.032, 18.443], [0.389, 1.081, 15.884], [9.968, 6.017, 15.916], [0.34, 1.226, 22.144], [7.031, 1.229, 23.675], [8.984, 7.252, 14.229], [8.173, 1.181, 19.968], [9.359, 9.97, 19.545], [4.602, 3.068, 19.49], [1.776, 8.228, 23.676], [0.216, 4.288, 15.394], [6.699, 6.479, 21.866], [1.453, 9.977, 21.859], [1.582, 3.124, 19.433], [5.247, 8.053, 19.766], [8.254, 4.835, 16.41], [9.469, 4.732, 23.621], [9.222, 2.813, 19.497], [9.47, 8.228, 23.616], [8.176, 6.478, 23.249], [4.17, 2.985, 21.67], [9.423, 6.481, 21.66], [7.028, 4.729, 23.678], [2.921, 2.976, 23.254], [8.177, 9.978, 23.246], [5.588, 1.229, 22.154], [9.426, 9.98, 21.66], [2.923, 9.976, 23.251], [10.186, 8.177, 20.011], [6.903, 5.005, 18.008], [1.895, 9.411, 16.347], [4.094, 6.375, 19.473], [2.922, 6.476, 23.254], [5.588, 8.23, 22.153], [6.078, 8.281, 17.79], [3.03, 4.529, 19.521], [5.939, 3.05, 17.973], [0.445, 0.442, 11.344], [1.248, 8.376, 13.826], [7.072, 7.999, 16.052], [2.589, 7.808, 16.806], [3.107, 9.952, 19.36], [8.34, 8.723, 15.16], [1.552, 6.776, 15.683], [2.654, 4.552, 15.723], [6.87, 5.872, 13.321], [9.74, 0.203, 12.835], [6.488, 3.812, 14.474], [3.961, 0.408, 15.836], [9.904, 9.059, 15.817], [5.23, 7.908, 14.284], [2.653, 7.217, 18.446]]}, "run_times": ["melt and quench of 2 cells with the learned potential PET-MAD, 64 runs (158 atoms): 2,006 to 5,754 s each on 4 vCPUs (AMD EPYC, Intel Xeon).", "r²SCAN relaxation, 123 runs (158 atoms): 98 to 1,261 s each on 16 vCPUs (AMD EPYC, Intel Xeon).", "HSE06 single point, 4 runs (158 atoms): 378 to 661 s each on 16 vCPUs (AMD EPYC, Intel Xeon)."]}